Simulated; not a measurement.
{"film": "amorphous In–Ga–Zn oxide (In:Ga:Zn = 1:2:1)", "defect": "one added H", "method": "Plane-wave PAW DFT in VASP 6.6.1, with the potentials In_d, Ga_d_GW, Zn, O and H, at 450 eV, in a periodic amorphous cell of about 72 metal atoms, made self-consistent at the one k-point (¼, ¼, ¼). Each run begins with a rough one in PBEsol, which in a charged cell gives a BRMIX warning, as it starts from neutral atoms. Every run is a single point at a structure that r²SCAN relaxed in our DFT code, in a cell that a learned potential had quenched. A defect's structure is a minimum from a search about one site. It needn't be the lowest there, nor its charge the stable one. The cell has one defect for about 100 O, and a uniform background cancels any charge. Its O are matched to the perfect film's by the least movement, which also names any vacant site, and a distance from the defect is from the nearest of that site and its H. r²SCAN and LAK are meta-GGAs, and HSE06 is a screened hybrid. A shift is a core electron's binding energy, as XPS sees it, less its element's mean in the perfect cell. An initial-state shift has no hole, and is that of the depth of r²SCAN's 1s level, for the metals too. A shift with the hole comes from the cost in total energy of taking an electron from one atom's O 1s, In 3d, Ga 2p or Zn 2p shell and out of the cell, while the valence electrons relax, without spin, and the atoms and the other core electrons are held. That cost less the 1s level's depth is set against its mean over eight O, or two atoms of that metal, drawn at random from the perfect cell, and the difference is added to the initial-state shift. A defect's cell is aligned with the perfect one on the levels of the half of the atoms that lie furthest from the defect. The atoms described are any hydroxyl's O, the nearest metal to any H on metal and, where electrons are trapped, the nearby metal or pair of metals whose spheres gain most s electrons in r²SCAN. Beside an H, those must also match the metals that hold the electrons in our DFT code. If that leaves no O or no metal, the most changed one is added, which is that within 4 Å whose 1s level the defect moves most, up or down. In, Ga and Zn count as bonded to O within 2.65, 2.35 and 2.5 Å, and to H within 2.45, 2.2 and 2.25, and H to O within 1.3.", "film's_making": "The film is modelled by 8 cubic, periodic and stoichiometric cells of 171 atoms, with no surface and no hydrogen of their own. A learned potential cooled each from a melt, at 10 K/ps from 1,900 to 700 K, at no pressure. r²SCAN relaxed the cells to zero pressure, though a cube keeps a shear stress of about 1 GPa, and aged them: it put a vacancy (neutral, and +2) or a proton at each O, or a hydride beside each metal atom, relaxed, undid that and relaxed again, and kept any form that was over 0.04 eV lower with no O–O or metal–metal bond. A wider search can still find lower ones. A sputtered or ALD film isn't made so, and its structure may differ.", "known_errors": "An initial-state shift can have the wrong sign beside a defect: in our first 450 or so defects, r²SCAN's hole added 0.4 to 1.0 eV at a hydroxyl, and took 0.3 to 1.0 eV from a metal with trapped electrons, 0.2 ± 0.1 from a hydride's metal and 0.1 ± 0.2 from an O beside a vacancy. Beside a charged defect that was alone, with no free carriers, the shifts would be roughly 0.2 eV higher for each positive charge and lower for each negative one, which can be 100% of them, and that isn't added. The few drawn atoms leave the zero of the shifts with a hole unsure by about 0.04 eV, or 8% of a shift of 0.5 eV. In five defects' cells, a cutoff of 600 eV or four k-points moved r²SCAN's shifts by at most 0.01 eV, or 2% of their mean size. Between gases, such shifts were within about 5% of those of PySCF with all electrons, though each metal had only two or three gases. No larger cell was tried, and no second code has repeated a film.", "lab_check": "Against hydroxyls' measured O 1s shifts in eight crystalline hydroxides and oxyhydroxides, r²SCAN's were 14% (0.16 eV) off on average, mostly too small, which passes our bar of 25%. LAK's and HSE06's were 12% off. In amorphous InGaZnO₄, ZnGa₂O₄ and ZnAl₂O₄, seven separations of O 1s from a metal's line, less the same in that metal's own oxide, were 92% (0.23 eV) off in r²SCAN, which misses that bar, though the sources themselves scatter by 0.1 to 0.3 eV. The shifts of metal–metal bonds in GaSe and InSe had the right sign and were 33% too small, but are too few for a test. No shift at a vacancy or a hydride was checked.", "series": "XPS shifts: added H atoms in amorphous In–Ga–Zn oxide (In:Ga:Zn = 1:2:1)", "cell": {"name": "cell 5, site 151", "atoms_with_no_defect": "In18 Ga36 Zn18 O99", "side_Å": 13.03, "film's_density_g/cm³": 5.66}, "charge": "+1", "hydrogen_is": "a hydroxyl", "atoms_within_4_Å_of_the_defect_or_described_below,_by_their_numbers_in_this_cell,_xyz_in_Å": "H 171: 0.00 0.00 0.00; O 120: -0.71 -0.44 -0.53; O 139: 1.02 0.74 1.18; Zn 69: -0.61 1.90 0.95; Zn 66: -0.63 -0.43 -2.50; Ga 29: -2.59 -0.59 -0.02; Ga 44: -0.37 -2.74 -0.08; O 151: -0.07 -2.24 1.66; O 123: -2.49 1.14 0.64; In 17: 1.58 -1.05 2.15; O 73: 0.73 -2.46 -1.50; Ga 38: 2.26 -1.10 -1.76; O 104: 1.21 -0.07 -2.93; O 136: 2.80 -1.54 0.06; O 78: -0.48 3.15 -0.54; O 75: -2.21 -2.53 -0.21; In 14: 2.60 2.20 1.36; O 146: -1.44 2.35 2.65; Zn 71: -1.08 2.81 -2.44; O 122: 2.70 2.67 -0.84; O 99: -1.67 1.21 -3.40; O 74: -3.68 -0.49 -1.48", "atoms": [{"line": "O 1s of atom 120", "is": "a hydroxyl's O", "neighbours_(and_how_many_O_each_metal_has)": "Ga at 1.95 Å (5 O), Zn at 1.97 Å (4 O); H at 0.990 Å", "from_the_defect_Å": 0.99, "in_the_perfect_film": "Ga at 1.93 Å (5 O), Ga at 1.95 Å (4 O), Zn at 1.98 Å (4 O), Zn at 2.16 Å (5 O)", "moved_from_there_Å": 0.18, "initial-state_shift_in_r²SCAN_eV": 0.6, "of_which_the_change_from_the_perfect_film_eV": 0.65, "shift_with_the_hole_eV": {"r²SCAN": 1.1, "LAK": 1.21, "HSE06": 1.1}}, {"line": "Zn 2p of atom 69", "is": "the most changed metal within 4 Å", "neighbours": "O at 1.94, 1.95, 2.02 and 2.05 Å; nearest metal Ga at 2.97 Å", "from_the_defect_Å": 2.21, "in_the_perfect_film": "O at 1.98, 2.01, 2.06, 2.08 and 2.16 Å; nearest metal Zn at 2.99 Å", "moved_from_there_Å": 0.52, "initial-state_shift_in_r²SCAN_eV": 0.06, "of_which_the_change_from_the_perfect_film_eV": 0.48, "shift_with_the_hole_eV": {"r²SCAN": -0.02, "LAK": -0.04, "HSE06": -0.05}}], "other_atoms_within_4_Å": {"columns": "the atom (and its neighbours), its distance from the defect in Å, its initial-state shift in r²SCAN, and the change in that from the perfect film, in eV", "rows": ["O 139 (In2Zn) 1.73 0.03 0.46", "Zn 66 (4 O) 2.62 -0.03 0.03", "Ga 29 (5 O) 2.65 -0.10 0.22", "Ga 44 (4 O) 2.77 0.41 0.19", "O 151 (InGa2) 2.78 0.26 -0.10", "O 123 (Ga2Zn2) 2.81 -0.02 0.32", "In 17 (5 O) 2.86 0.58 0.18", "O 73 (Ga3) 2.97 0.03 -0.06", "Ga 38 (5 O) 3.07 0.09 -0.01", "O 104 (InGaZn) 3.16 -0.07 0.04", "O 136 (InGa2Zn) 3.20 0.59 0.07", "O 78 (GaZn3) 3.23 0.54 0.15", "O 75 (In2Ga2) 3.37 0.39 0.09", "In 14 (6 O) 3.67 0.01 0.20", "O 146 (InGaZn2) 3.82 -0.28 0.20", "Zn 71 (4 O) 3.88 0.44 0.02", "O 122 (InGa2) 3.89 0.35 0.06", "O 99 (GaZn3) 3.98 1.02 -0.01", "O 74 (InGaZn) 4.00 -0.34 -0.07"]}, "initial-state_shifts_in_r²SCAN_of_the_cell's_98_O_other_than_a_hydroxyl's": {"mean_change_from_the_perfect_film_of_the_12_within_4_Å_eV": 0.09, "greatest_eV": {"here": 1.02, "at_the_same_sites_in_the_perfect_film": 1.03}, "number_over_+0.8_eV": {"here": 5, "at_the_same_sites_in_the_perfect_film": 4}}, "rough_addition_to_the_shifts_beside_the_defect_if_it_were_alone,_with_no_background_or_free_carriers,_as_a_point_charge_in_the_film's_calculated_static_permittivity_eV": 0.21, "mean_seconds_for_one_hole_on_16_vCPUs,_with_the_last_two_starting_from_r²SCAN's_orbitals": {"the start in PBEsol": 264, "r²SCAN": 472, "LAK": 578, "HSE06": 3322}, "run_times": ["r²SCAN ground state, with core levels and field gradients, in VASP, 2 runs (171 to 172 atoms): 551 to 1,101 s each on 16 vCPUs (AMD EPYC).", "single points with a core hole in r²SCAN, then LAK, then HSE06, in VASP, 2 runs (172 atoms): 4,527 to 4,748 s each on 16 vCPUs (AMD EPYC, Intel Xeon).", "LAK ground state, with core levels and field gradients, in VASP (172 atoms): 1,057 s on 16 vCPUs (AMD EPYC).", "HSE06 ground state, with core levels and field gradients, in VASP (172 atoms): 2,743 s on 16 vCPUs (Intel Xeon)."]}